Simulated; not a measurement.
{"formula": "FeAl3", "space_group": "P4_2/mnm", "property": "refractive index and optical absorption", "method": {"name": "r²SCAN by independent particles, moved to HSE06's gap, without excitons, local fields, phonons or spin–orbit coupling", "program": "dft", "known_error": "In our tests on 54 crystals with direct gaps over 1.2 eV, it missed the refractive index measured below the gap by 3% on average, while Abbe numbers were about a quarter too high, and absorption near the edge was often only half the measured."}, "notes": ["The onsets share the error of HSE06's gap. In our tests on eight compounds of Cr, Fe, Co or Ni without moments, HSE06's gap was always wider than the measured one, by 0.5 to 2.3 eV, about as much as it lay above plain r²SCAN's.", "Coordinates of k are in the reciprocal axes of the conventional cell.", "The remaining notes are on the crystal's structure and ground state.", "r²SCAN puts the magnetic metals Cr, Fe and Co too low in energy beside many of their compounds, so one that has been made can seem unstable, most of all where that element is among its competing phases.", "In an intermetallic compound, boride, carbide or silicide of a transition metal, the gap in r²SCAN can be too wide as well as too narrow."], "caution": "Some of these results are doubtful; see the notes after them.", "values": {"refractive_index_at_long_wavelengths": 4.21, "electronic_permittivity": 17.8, "refractive_index_at_589_nm": 4.59, "refractive_index_at_589_nm_by_polarisation": {"across c": 4.8, "along c": 4.2}, "birefringence_at_long_wavelengths": 0.099, "birefringence_at_589_nm": 0.597, "abbe_number": null, "onset_of_direct_absorption_at_1_per_μm_eV": 1.47, "onset_above_band_gap_eV": 0.81, "onset_of_direct_absorption_at_10_per_μm_eV": 1.53, "direct_absorption_at_589_nm_per_μm": 25, "efficiency_of_an_ideal_solar_cell_0.5_μm_thick_by_direct_absorption_percent": 10.3}, "structure": {"cell": {"a": 6.239, "c": 6.266}, "sites": [["Fe", "4f", 0.1545, 0.1545, 0], ["Al", "4c", 0, 0.5, 0], ["Al", "8j", 0.344, 0.344, 0.2628]], "relaxed_in": "r²SCAN", "starting_structure": "a calculated one from the Alexandria database"}, "ground_state": {"method": "r²SCAN", "program": "dft", "energy_above_hull_meV_per_atom": 19, "magnetic_order": "none"}, "notes_on_the_results": {"notes": ["Every transition is moved up by 0.52 eV, which makes the least direct gap 1.40 eV, as in HSE06. The band gap in HSE06 is 0.66 eV, and without phonons nothing is absorbed between the two.", "The transition across r²SCAN's least direct gap, at a point near k = (0.29, 0.29, 0.41), is forbidden or nearly so: its Kane energy 2|p|²/m is under 0.01 eV. The first transition at that point whose mean Kane energy is 1 eV or more lies 0.87 eV higher.", "The polarisations' onsets lie close together: their spread, from where one reaches 1 per μm to where all do, is 0.03 eV.", "Up to 8 eV, the mean ε₂, smoothed, has a peak of 30 at 4.2 eV.", "Light of 589 nm lies above the direct gap, so the index there is the real part of a complex one, which we haven't tested and which can change fast with the wavelength. The mean index rises by 0.1186 from 656 to 486 nm, for an Abbe number of 30.3, which doesn't count, since the crystal absorbs at or near those wavelengths.", "Sunlight (AM1.5G) offers 61.1 mA/cm² above the band gap of 0.66 eV, of which a film 500 nm thick on a mirror, with no reflection at its front, absorbs 30.6. With only the radiative loss of a perfect absorber with that gap, a film's efficiency would be 10.3%. That counts only direct absorption. With so indirect a gap a real film also absorbs with a phonon's help, as silicon does, and could be far more efficient."]}, "run_times": {"this_property": ["HSE06 single point with band energies (16 atoms, 54 k-points, bands at 3 k-points): 82 s on 16 vCPUs (AMD EPYC).", "r²SCAN single point with independent-particle optics, 2 runs (16 atoms, 128 k-points): 10 s (1 k-point for the optics, 42 empty bands) and 2.8 min (72 empty bands) on 4 vCPUs (AMD EPYC).", "Together these used 34 vCPU-minutes."]}}